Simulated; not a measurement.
{"formula": "CuCoPtS4", "space_group": "Imma", "property": "band gap under pressure", "method": {"name": "r²SCAN, from cells of slightly less and more volume with the shape and atoms relaxed, at 0 K", "program": "dft", "known_error": "In our tests of r²SCAN on nine mostly stiff crystals without moments, the gap's dE/d ln V was on average 1.0 eV from the measured one and its dE/dP 7 meV per GPa, though a soft crystal's error per GPa can be many times that."}, "notes": ["The slopes leave out spin–orbit coupling, which can change them.", "The remaining notes are on the crystal's structure and ground state.", "r²SCAN puts Cu's and Ag's filled d levels too high, so such a compound's gap is typically 0.6 to 1.1 eV too narrow, and can close."], "caution": "Some of these results are doubtful; see the notes after them.", "structure": {"cell": {"a": 6.775, "b": 6.952, "c": 9.717}, "sites": [["Cu", "4e", 0, 0.25, 0.6305], ["Co", "4c", 0.25, 0.25, 0.25], ["Pt", "4a", 0, 0, 0], ["S", "8h", 0, 0.0297, 0.2445], ["S", "8i", 0.2369, 0.25, 0.0171]], "relaxed_in": "r²SCAN", "starting_structure": "a calculated one from the Alexandria database"}, "values": {"gap_slope_with_pressure_meV_per_GPa": 2.4, "gap_slope_with_log_volume_eV": -0.29, "least_direct_gap_slope_with_log_volume_eV": -1.19, "hydrostatic_bulk_modulus_GPa": 119}, "ground_state": {"method": "r²SCAN", "program": "dft", "energy_above_hull_meV_per_atom": 0, "band_gap_eV": 0.63, "band_gap_with_spin_orbit_eV": 0.67, "magnetic_order": "none"}, "notes_on_the_results": {"notes": ["With 2% less and more volume (steps of 0.02 in ln V), and the shape and atoms relaxed, the pressure changes by +2.50 and −2.26 GPa, which is a bulk modulus of 119 GPa. Each 1% of volume changes a by 0.35%, b by 0.33% and c by 0.32%.", "The r²SCAN gap changes by +5 meV when squeezed and by −7 meV when stretched, so dE/d ln V is −0.29 eV and dE/dP is 2.4 meV per GPa.", "The least direct gap changes by +23 meV when squeezed and by −24 meV when stretched, so its dE/d ln V is −1.19 eV and its dE/dP is 10.0 meV per GPa.", "A slope of under 1 eV in the volume is within the method's error, so even its sign is unsure."]}, "run_times": {"this_property": ["r²SCAN relaxation in a fixed cell, 6 runs (14 atoms, 192 k-points): from 12 s (1 step) to 18 s (4 steps) on 16 vCPUs (AMD EPYC), summing to 86 s.", "r²SCAN single point with band energies (14 atoms, 5×5×5 k-mesh, bands at 48 k-points): 9 s on 16 vCPUs (AMD EPYC).", "r²SCAN single point with band energies, 2 runs (14 atoms, 5×5×5 k-mesh, bands at 39 k-points): 18 s each on 4 vCPUs (AMD EPYC).", "Together these used 28 vCPU-minutes."]}}